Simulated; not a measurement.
{"formula": "Sc2CuGa3", "space_group": "Pmm2", "property": "plasma frequency and Fermi velocity", "method": {"name": "r²SCAN", "program": "The DFT code and BoltzTraP2 26.3.1", "known_error": "In our tests on 28 metals, its plasma frequencies missed the measured ones by 13% in the median and were mostly too high, most of all in the magnets Fe and FeSn, at 1.7 and 2.6 times the measured."}, "notes": ["BoltzTraP2 interpolated the bands from 336 irreducible k-points. The sums over the Fermi surface are at 300 K, without spin–orbit coupling. The plasma frequency is Drude's, unscreened. All electrons are taken to have one mean free path λ, which isn't calculated. Correlations that make electrons heavier are left out."], "values": {"plasma_frequency_eV": 4.52, "rms_fermi_velocity_1e5_m_per_s": 4.69, "resistivity_times_mean_free_path_1e-16_ohm_m2": 12.7, "lowest_plasma_frequency_eV": 3.96, "highest_plasma_frequency_eV": 5.45, "resistivity_times_mean_free_path_along_best_axis_1e-16_ohm_m2": 9.07, "resistivity_times_mean_free_path_along_worst_axis_1e-16_ohm_m2": 17.5}, "structure": {"cell": {"a": 3.269, "b": 4.245, "c": 7.352}, "sites": [["Sc", "1a", 0, 0, 0], ["Sc", "1b", 0, 0.5, 0.4952], ["Cu", "1c", 0.5, 0, 0.3269], ["Ga", "1c", 0.5, 0, 0.6531], ["Ga", "1d", 0.5, 0.5, 0.1735], ["Ga", "1d", 0.5, 0.5, 0.8334]], "relaxed_in": "r²SCAN", "starting_structure": "a calculated one from the Materials Project"}, "ground_state": {"method": "r²SCAN", "program": "dft", "energy_above_hull_meV_per_atom": 31, "magnetic_order": "none"}, "notes_on_the_results": {"notes": ["The plasma frequency is 5.45 eV along a, 4.00 along b and 3.96 along c, with a root mean square of 4.52. On their own k-mesh, these sums have 0.61 states per eV and atom at the Fermi level.", "The resistivity times λ is 9.07 × 10⁻¹⁶ Ω m² along a, 14.4 along b and 17.5 along c, with a harmonic mean of 12.7.", "The remaining notes are on the crystal's structure and ground state.", "The crystal lies 31 meV per atom above another structure of this formula, one built by analogy with a form of Lu₂CuGa₃, in space group P3m1."]}, "run_times": {"this_property": ["r²SCAN single point with band energies (6 atoms, 432 k-points, bands at 135 k-points): 27 s on 4 vCPUs (Intel Xeon).", "r²SCAN single point with band energies, 2 runs (6 atoms, 432 k-points): 7 s (bands at 336 k-points) and 9 s (bands at 320 k-points) on 16 vCPUs (AMD EPYC).", "BoltzTraP2, band interpolation and Boltzmann transport, 2 runs (6 atoms, 4 bands): 5 s (135 irreducible k-points) and 5 s (336 irreducible k-points) on 4 vCPUs (AMD EPYC).", "Together these used 6.7 vCPU-minutes."]}}